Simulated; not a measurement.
{"formula": "Gd2ZnTiO6", "space_group": "P2_1/c", "property": "phonon spectrum", "method": {"name": "harmonic phonons by finite displacements in r²SCAN", "program": "The DFT code for the forces and phonopy 4.13 for the interpolation, with our own scripts for the force constants and sums", "known_error": "In our tests of r²SCAN on magnetic insulators, mostly with a U, the highest optical frequency at Γ, without any longitudinal shift, was typically 1% from the measured one and at worst 35% (17 crystals), and the entropy, which lacks the spins' part, up to 22% too low (4)."}, "notes": ["The force constants are from frozen waves at 8 distinct wavevectors, on a superlattice that is at least 10 Å across.", "The LO–TO splitting is from Born charges and ε∞ found by perturbation theory with PBEsol, on the crystal as relaxed in PBEsol, so the longitudinal modes and the highest frequency are less sure than the rest.", "The sums over the modes are given whether or not the crystal survives to each temperature, and leave out anharmonicity, thermal expansion and the spins' part.", "An instability between the calculated wavevectors could be missed, as could a weak one to a uniform strain.", "The Debye temperature is that of a Debye spectrum with the same mean frequency, and can lie far from the usual one, which rests on the sound waves.", "The dispersion's lines are in the reciprocal axes of the conventional cell, and run from Γ up to the wave that doubles the primitive cell. A point with * is interpolated, which is least sure for the lowest branches, and can make a real mode imaginary. At ζ = 0 the longitudinal modes have their shift for that direction.", "Wavevectors q are in the reciprocal axes of the conventional cell.", "The remaining notes are on the crystal's structure and ground state.", "In a wide-gap oxide of Ti, V, Nb, Ta, Mo or W, the gap in r²SCAN is typically 0 to 15% below the measured edge of absorption, by our tests.", "r²SCAN can choose the wrong magnetic order, or give one to a crystal that really has none."], "structure": {"cell": {"a": 5.356, "b": 5.66, "c": 9.328, "beta": 124.57}, "sites": [["Gd", "4e", 0.2311, 0.0666, 0.7484], ["Zn", "2a", 0, 0, 0], ["Ti", "2d", 0.5, 0, 0.5], ["O", "4e", 0.1508, 0.1862, 0.4472], ["O", "4e", 0.2581, 0.7074, 0.4414], ["O", "4e", 0.3662, 0.0382, 0.2576]], "relaxed_in": "r²SCAN", "starting_structure": "a calculated one from the Materials Project"}, "values": {"has_imaginary_modes": false, "highest_frequency_cm-1": 689, "optical_frequencies_at_gamma_cm-1": [79, 91, 100, 106, 109, 124, 132, 133, 141, 145, 153, 155, 159, 161, 176, 191, 199, 209, 216, 237, 246, 257, 259, 280, 294, 299, 307, 317, 324, 330, 340, 344, 354, 361, 377, 389, 392, 399, 410, 423, 431, 440, 456, 469, 478, 479, 483, 498, 505, 515, 517, 539, 539, 571, 608, 674, 689], "frequencies_at_zone_boundary_cm-1": {"q = (1/2, 1/2, 1/2)": [65, 65, 74, 74, 93, 93, 103, 103, 104, 104, 133, 133, 154, 154, 158, 158, 169, 169, 219, 219, 222, 222, 251, 251, 271, 271, 271, 271, 299, 299, 302, 302, 338, 338, 368, 368, 390, 390, 414, 414, 417, 417, 419, 419, 435, 435, 452, 452, 509, 509, 519, 519, 533, 533, 583, 583, 610, 610, 678, 678], "q = (0, 0, 1/2)": [65, 65, 74, 74, 91, 91, 109, 109, 124, 124, 128, 128, 147, 147, 158, 158, 190, 190, 197, 197, 232, 232, 240, 240, 251, 251, 277, 277, 306, 306, 322, 322, 337, 337, 366, 366, 375, 375, 385, 385, 418, 418, 440, 440, 459, 459, 472, 472, 499, 499, 503, 503, 526, 526, 536, 536, 646, 646, 684, 684], "q = (0, 1/2, 1/2)": [70, 70, 76, 76, 85, 85, 100, 100, 108, 108, 121, 121, 180, 180, 188, 188, 192, 192, 214, 214, 223, 223, 230, 230, 252, 252, 276, 276, 292, 292, 320, 320, 326, 326, 356, 356, 374, 374, 393, 393, 410, 410, 444, 444, 450, 450, 462, 462, 500, 500, 510, 510, 527, 527, 537, 537, 664, 664, 682, 682], "q = (1/2, 0, 0)": [70, 72, 84, 84, 86, 92, 97, 99, 101, 103, 106, 121, 167, 175, 183, 184, 193, 195, 207, 212, 226, 231, 232, 237, 246, 259, 261, 293, 294, 294, 315, 322, 332, 335, 340, 348, 354, 368, 381, 392, 401, 409, 428, 442, 444, 456, 471, 472, 475, 482, 494, 522, 534, 536, 550, 571, 646, 666, 685, 686], "q = (0, 1/2, 0)": [71, 71, 80, 80, 95, 95, 101, 101, 119, 119, 124, 124, 148, 148, 180, 180, 194, 194, 204, 204, 222, 222, 235, 235, 269, 269, 274, 274, 297, 297, 312, 312, 338, 338, 355, 355, 386, 386, 398, 398, 417, 417, 432, 432, 449, 449, 467, 467, 495, 495, 510, 510, 540, 540, 546, 546, 649, 649, 680, 680], "q = (1/2, 0, 1/2)": [74, 74, 82, 82, 83, 83, 96, 96, 107, 107, 139, 139, 147, 147, 175, 175, 196, 196, 204, 204, 219, 219, 247, 247, 260, 260, 278, 278, 290, 290, 328, 328, 337, 337, 350, 350, 358, 358, 386, 386, 424, 424, 431, 431, 443, 443, 456, 456, 492, 492, 506, 506, 548, 548, 558, 558, 645, 645, 685, 685], "q = (1/2, 1/2, 0)": [74, 74, 80, 80, 90, 90, 92, 92, 114, 114, 123, 123, 148, 148, 153, 153, 210, 210, 218, 218, 228, 228, 245, 245, 262, 262, 272, 272, 291, 291, 324, 324, 338, 338, 356, 356, 386, 386, 389, 389, 417, 417, 421, 421, 453, 453, 456, 456, 499, 499, 505, 505, 556, 556, 558, 558, 626, 626, 680, 680]}, "dispersion_cm-1": {"(ζ, 0, 0)": {"ζ = 0": [0, 0, 0, 79, 91, 100, 106, 109, 124, 133, 133, 141, 145, 153, 157, 159, 162, 176, 199, 204, 216, 237, 245, 253, 259, 271, 280, 295, 299, 307, 322, 324, 330, 340, 354, 361, 376, 379, 392, 399, 410, 423, 431, 440, 456, 469, 470, 478, 483, 498, 505, 506, 515, 522, 539, 571, 608, 652, 674, 689], "ζ = 1/4*": [54, 60, 80, 85, 93, 95, 97, 105, 111, 111, 119, 139, 149, 159, 160, 172, 173, 192, 209, 215, 224, 226, 227, 248, 254, 262, 280, 291, 293, 300, 322, 327, 332, 346, 354, 358, 365, 375, 387, 388, 402, 416, 431, 440, 448, 457, 461, 467, 479, 498, 506, 521, 522, 532, 540, 567, 630, 660, 679, 689], "ζ = 1/2": [70, 72, 84, 84, 86, 92, 97, 99, 101, 103, 106, 121, 167, 175, 183, 184, 193, 195, 207, 212, 226, 231, 232, 237, 246, 259, 261, 293, 294, 294, 315, 322, 332, 335, 340, 348, 354, 368, 381, 392, 401, 409, 428, 442, 444, 456, 471, 472, 475, 482, 494, 522, 534, 536, 550, 571, 646, 666, 685, 686]}, "(0, ζ, 0)": {"ζ = 0": [0, 0, 0, 79, 91, 100, 106, 109, 124, 132, 133, 142, 145, 153, 155, 159, 161, 176, 191, 204, 209, 237, 245, 252, 257, 280, 290, 295, 301, 307, 317, 330, 333, 340, 344, 360, 377, 389, 392, 399, 402, 410, 431, 440, 455, 469, 478, 479, 483, 497, 498, 513, 517, 539, 539, 569, 608, 648, 674, 689], "ζ = 1/4*": [42, 53, 75, 82, 89, 97, 109, 110, 112, 115, 130, 137, 143, 155, 163, 173, 175, 177, 196, 204, 215, 237, 241, 258, 259, 274, 274, 285, 297, 307, 312, 327, 333, 336, 354, 366, 369, 383, 386, 404, 410, 414, 436, 438, 454, 456, 469, 475, 484, 503, 506, 518, 518, 528, 550, 563, 624, 650, 675, 688], "ζ = 1/2": [71, 71, 80, 80, 95, 95, 101, 101, 119, 119, 124, 124, 148, 148, 180, 180, 194, 194, 204, 204, 222, 222, 235, 235, 269, 269, 274, 274, 297, 297, 312, 312, 338, 338, 355, 355, 386, 386, 398, 398, 417, 417, 432, 432, 449, 449, 467, 467, 495, 495, 510, 510, 540, 540, 546, 546, 649, 649, 680, 680]}, "(0, 0, ζ)": {"ζ = 0": [0, 0, 0, 79, 91, 101, 106, 109, 124, 132, 133, 141, 145, 153, 159, 161, 176, 176, 191, 199, 216, 237, 245, 248, 259, 266, 280, 295, 299, 307, 323, 324, 334, 340, 354, 361, 362, 388, 392, 399, 410, 423, 431, 440, 456, 469, 474, 478, 481, 483, 499, 505, 515, 536, 539, 571, 608, 647, 674, 689], "ζ = 1/4*": [36, 40, 60, 81, 91, 98, 102, 107, 121, 122, 139, 140, 145, 151, 154, 161, 184, 185, 192, 198, 220, 237, 240, 248, 255, 259, 276, 287, 300, 312, 319, 329, 332, 337, 359, 365, 366, 381, 388, 396, 412, 421, 435, 439, 458, 466, 470, 476, 490, 493, 503, 507, 511, 535, 537, 553, 628, 649, 678, 688], "ζ = 1/2": [65, 65, 74, 74, 91, 91, 109, 109, 124, 124, 128, 128, 147, 147, 158, 158, 190, 190, 197, 197, 232, 232, 240, 240, 251, 251, 277, 277, 306, 306, 322, 322, 337, 337, 366, 366, 375, 375, 385, 385, 418, 418, 440, 440, 459, 459, 472, 472, 499, 499, 503, 503, 526, 526, 536, 536, 646, 646, 684, 684]}}, "density_of_states": {"bin_width_cm-1": 40, "percent_of_modes": [0, 5, 12, 6, 7, 8, 8, 6, 7, 8, 7, 7, 7, 5, 1, 1, 3, 2]}, "mean_frequency_cm-1": 319, "mean_frequency_by_element_cm-1": {"Gd": 127, "Zn": 176, "Ti": 318, "O": 406}, "debye_temperature_of_the_mean_frequency_K": 611, "widest_gap_cm-1": 25, "branch_groups": [{"branches": 56, "range_cm-1": [0, 583], "kinetic_energy_percent": {"O": 58, "Gd": 21, "Zn": 11, "Ti": 10}}, {"branches": 2, "range_cm-1": [608, 666], "kinetic_energy_percent": {"O": 84, "Ti": 13}}, {"branches": 2, "range_cm-1": [674, 689], "kinetic_energy_percent": {"O": 99}}], "zero_point_energy_meV_per_atom": 59.2, "vibrational_free_energy_meV_per_atom": {"50 K": 59, "100 K": 57, "200 K": 47, "298 K": 28, "600 K": -65, "1000 K": -246}, "vibrational_entropy_J_per_K_mol_atoms": {"50 K": 1.6, "100 K": 5.7, "200 K": 14.3, "298 K": 21.6, "600 K": 37.0, "1000 K": 49.2}, "isochoric_heat_capacity_J_per_K_mol_atoms": {"50 K": 3.5, "100 K": 8.7, "200 K": 16.3, "298 K": 20.0, "600 K": 23.5, "1000 K": 24.4}, "isochoric_specific_heat_at_298_K_J_per_g_K": 0.382, "mean_on_site_force_constant_N_per_m": {"Gd": 210, "Zn": 136, "Ti": 333, "O": 174}, "rms_displacement_along_one_axis_at_298_K_Å": {"Gd": 0.072, "Zn": 0.075, "Ti": 0.065, "O": 0.079}, "rms_displacement_along_one_axis_at_0_K_Å": {"Gd": 0.032, "Zn": 0.041, "Ti": 0.038, "O": 0.056}, "rms_displacement_by_axis_at_298_K_Å": {"Gd": {"a": 0.074, "b": 0.067, "c": 0.074}, "Zn": {"a": 0.077, "b": 0.078, "c": 0.072}, "Ti": {"a": 0.065, "b": 0.067, "c": 0.065}, "O": {"a": 0.079, "b": 0.077, "c": 0.08}}}, "ground_state": {"method": "r²SCAN", "program": "dft", "energy_above_hull_meV_per_atom": 18, "magnetic_order": "antiferromagnetic"}, "notes_on_the_results": {"notes": ["The optical frequencies at Γ are without the shift of the longitudinal modes, which takes none above the highest.", "The zone's boundary is listed only where a wave doubles the cell. The softest mode there has 83% of its kinetic energy on Gd. Gd moves furthest.", "The forces are those of its calculated antiferromagnetic order at 0 K."]}, "run_times": {"this_property": ["r²SCAN single point, 145 runs (spin-polarised): from 18 s (20 atoms, 64 k-points) to 67 s (40 atoms, 32 k-points) on 16 vCPUs, summing to 99 min.", "PBEsol single point (20 atoms, 36 k-points, spin-polarised): 16 s on 4 vCPUs (Intel Xeon 6975P-C).", "PBEsol single point (20 atoms, 168 k-points, spin-polarised): 31 s on 16 vCPUs (AMD EPYC).", "PBEsol relaxation (20 atoms, 36 k-points, spin-polarised, 6 steps): 19 s on 16 vCPUs (AMD EPYC).", "PBEsol single point with band energies (20 atoms, 168 k-points, bands at 97 k-points, spin-polarised): 48 s on 16 vCPUs (AMD EPYC).", "PBEsol single point with band energies (20 atoms, 168 k-points, bands at 56 k-points, spin-polarised): 1.8 min on 4 vCPUs (Intel Xeon Platinum 8488C).", "PBEsol DFPT permittivity and Born charges with their ground state (20 atoms, 72 k-points, spin-polarised): 5.1 min on 16 vCPUs (AMD EPYC).", "phonopy, phonon spectrum and thermal properties from given force constants (20 atoms): 4 s on 4 vCPUs (AMD EPYC).", "phonopy, phonon density of states from given force constants (20 atoms): 2 s on 4 vCPUs (AMD EPYC).", "phonopy, phonon dispersion from given force constants (20 atoms): 2 s on 4 vCPUs (AMD EPYC).", "Together these used 28 vCPU-hours."]}}